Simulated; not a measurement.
{"formula": "WP3O9", "space_group": "Cc", "property": "relaxed structure and formation energy", "method": {"name": "r²SCAN+U (U = 3 eV on W)", "program": "dft", "known_error": "On oxides and halides with a U in our tests, it missed measured formation enthalpies by 0.03 eV per atom and volumes by 1% on average. Its competing phases and elements may have used any of our builds. Put on one zero, their energies agreed within 0.13 meV per atom in nine of ten, but about one magnetic run in fifty ended in another state."}, "notes": ["A learned potential took the relaxation's first steps, and DFT finished it. No distortion of lower symmetry was looked for, except any that an order of spins or orbitals brings, so the crystal may be unstable against one.", "The values with spin–orbit coupling rest on a further run, with no atom moved and the spins started along c. All the others leave it out.", "The hull is built from a list of measured and predicted phases of these elements, in the same method. Most of those were relaxed by a learned potential and then loosely by DFT, which in a few left the potential's cell as it was.", "The energies of the metals with a U, and of O₂, F₂ and Cl₂, each have a shift that is fitted to measured formation enthalpies.", "A label such as P1 counts that element's sites, in the structure's order.", "The formation energy is relative to W's fitted energy, black P (measured enthalpies usually start from red P or else from white P, which lies higher) and O₂'s fitted energy.", "Our list of phases has no other structure of this formula, so none was compared.", "The formation energy isn't corrected for spin–orbit coupling.", "The gap in r²SCAN+U may be too narrow, but a U on Mo or W can also open a gap in a crystal that is really a metal.", "The magnetic orders were compared without spin–orbit coupling, which is strong on W, and can change which is lowest.", "r²SCAN+U can choose the wrong magnetic order, or give one to a crystal that really has none."], "caution": "Some of these results are doubtful; see the notes after them.", "structure": {"cell": {"a": 13.586, "b": 6.64, "c": 9.646, "beta": 127.06}, "sites": [["W", "4a", 0, 0.2383, 0], ["P", "4a", 0.1435, 0.1034, 0.8269], ["P", "4a", 0.2435, 0.4339, 0.7337], ["P", "4a", 0.3557, 0.0871, 0.6724], ["O", "4a", 0.0376, 0.1195, 0.8344], ["O", "4a", 0.1278, 0.0353, 0.1939], ["O", "4a", 0.1551, 0.4217, 0.0962], ["O", "4a", 0.1728, 0.3214, 0.795], ["O", "4a", 0.2678, 0.0561, 0.0116], ["O", "4a", 0.2663, 0.2692, 0.6355], ["O", "4a", 0.361, 0.4888, 0.3925], ["O", "4a", 0.3913, 0.0194, 0.3322], ["O", "4a", 0.457, 0.1587, 0.6669]], "relaxed_in": "r²SCAN+U (U = 3 eV on W)", "before_relaxation": {"source": "a calculated one from the Alexandria database", "space_group": "Cc", "cell": {"a": 13.895, "b": 6.73, "c": 9.884, "beta": 126.94}, "sites": [["W", "4a", 0, 0.2395, 0], ["P", "4a", 0.145, 0.102, 0.8292], ["P", "4a", 0.2444, 0.4317, 0.7362], ["P", "4a", 0.3545, 0.0891, 0.6702], ["O", "4a", 0.0422, 0.1259, 0.8389], ["O", "4a", 0.1251, 0.0343, 0.1949], ["O", "4a", 0.1527, 0.4299, 0.101], ["O", "4a", 0.1813, 0.3168, 0.8054], ["O", "4a", 0.2663, 0.0469, 0.009], ["O", "4a", 0.2669, 0.2688, 0.6392], ["O", "4a", 0.3603, 0.4851, 0.3867], ["O", "4a", 0.3909, 0.0231, 0.3253], ["O", "4a", 0.4525, 0.1635, 0.6622]]}}, "values": {"formation_energy_eV_per_atom": -2.28, "energy_above_hull_meV_per_atom": 0, "band_gap_eV": 3.71, "gap_is_direct": false, "least_direct_gap_eV": 3.75, "density_g_per_cm3": 4.02, "volume_Å3_per_atom": 13.35, "magnetic_order": "ferromagnetic", "kind_of_order_is_decided_in_this_method": false, "net_moment_μB_per_formula_unit": 3.0, "band_gap_with_spin_orbit_eV": 3.65, "dimensions_of_bonding": 3, "is_polar": true, "nearest_neighbours_Å": {"P–O": 1.48, "W–O": 2.1}, "neighbours": {"W": "6 O (3 at 2.10, 1 at 2.12 and 2 at 2.13 Å) [WO₆ octahedron, angles 85 to 99°]", "P1, P2 and P3": "4 O at 1.48 to 1.60 Å", "O1, O2, O3, O7, O8 and O9": "1 P at 1.48 to 1.49 Å and 1 W at 2.10 to 2.13 Å (P–O–W 139 to 146°)", "O4, O5 and O6": "2 P at 1.58 to 1.60 Å (141 to 152° apart)"}, "lowest_mixture_of_other_formulas": [{"formula": "WP2O7", "space_group": "P2_1", "share_of_atoms": 0.769, "formation_energy_eV_per_atom": -2.334, "structure_is_from": "the Materials Project"}, {"formula": "P2O5", "space_group": "Pnma", "share_of_atoms": 0.215, "formation_energy_eV_per_atom": -2.224, "structure_is_from": "the Materials Project"}, {"formula": "P", "share_of_atoms": 0.015}], "energy_above_that_mixture_meV_per_atom": -5}, "notes_on_the_results": {"notes": ["Another state ties with parallel spins, which are shown by convention.", "The lowest orders that were compared lie within 1 meV per magnetic atom of each other, so in this method the crystal would order only below about 10 K, if at all, unless other pairs of spins couple more strongly.", "Through its 6 O, W shares corners with 6 P. Through its 4 O, each P shares corners with 2 W and 2 P (P–O–P 141 to 152°).", "The magnetic order is undecided, since the lowest states are too close to rank with confidence.", "The gap depends on the order: in r²SCAN+U and on the same k-points, another state, with opposed spins and no net moment, has a gap that is 0.17 eV wider.", "Occupations of the d shells' natural orbitals, out of 1 for each spin, with U = 3 eV on W: W, majority 0.98 × 3, 0.24, 0.23 and minority 0.22, 0.21, 0.08 × 2, 0.07.", "The band gap is indirect, from the zone-boundary point k = (1, 0, 0) to Γ. Both edges of the gap belong to the majority spin. The least direct gap within one spin lies at Γ. Here k is in the reciprocal axes of the conventional cell."]}, "run_times": {"relaxation_and_ground_state": ["The learned potential PET-MAD, first guess at the structure, which DFT may not use (26 atoms): 17 s on 4 vCPUs (AMD EPYC).", "r²SCAN+U single point, 14 runs (spin-polarised): from 10 s (26 atoms, 32 k-points, light settings) to 71 s (52 atoms, 60 k-points) on 16 vCPUs (AMD EPYC), summing to 5.3 min.", "r²SCAN+U single point (26 atoms, 36 k-points, light settings): 21 s on 4 vCPUs (AMD EPYC).", "r²SCAN+U relaxation (26 atoms, 36 k-points, spin-polarised, 8 steps): 31 s on 16 vCPUs (AMD EPYC).", "r²SCAN+U single point with band energies, 3 runs (26 atoms, spin-polarised): from 17 s (18 k-points, bands at 15 k-points) to 97 s (120 k-points, bands at 84 k-points) on 16 vCPUs (AMD EPYC), summing to 2.4 min.", "r²SCAN+U+SOC single point with band energies (26 atoms, 18 k-points, bands at 15 k-points): 1.9 min on 16 vCPUs (AMD EPYC).", "Together these used 2.7 vCPU-hours."]}}